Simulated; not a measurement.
{"material": "amorphous SiO₂/largely crystalline HfO₂ with an oxide layer of 75% Ge and 25% Be", "family": "dipole layers between amorphous silica and largely crystalline hafnia", "design": {"dopant": "Ge", "codopant": "Be", "share": 25}, "added_cations_1e14_per_cm2": {"Be": 1.81, "Ge": 5.44}, "method": "Learned potentials made this structure. NEP89 quenched the two films, and PET-MAD relaxed them, and then, with every mass set to 25 u, melted the middle of the stack at 5000 K, held it at 3200 K for 4.5 ps, cooled it to 1400 K in 9 ps and then to 100 K, and relaxed it. r²SCAN at 500 eV (PAW, Γ point, dipole correction) then relaxed it for up to 12 steps, towards 0.12 eV/Å. Atoms tagged 0 stayed where the potentials put them, and those tagged 2 moved as one body. The undoped stacks' and crystalline oxides' values were calculated beforehand in the DFT code, with the same PAW files. A threshold shift is the vacuum step of a blank, which is the same stack with a layer of HfO₂, less this stack's.", "check_against_measurements": "This method missed its check: for six elements, differences between mean shifts were 0.32 V off, where 0.25 was allowed and predicting no change gives 0.44. That supports a large change's direction, and not its size. The other quantities are unchecked. No measured shift was compared for Be. No measured shift was compared for Ge.", "limits": "There is no silicon channel, gate metal or fixed charge, and the layer was put at the interface by hand. The potentials have no explicit long-range electrostatics. PET-MAD's energies favour large dipoles more than r²SCAN's do, so it probably exaggerates differences between layers. The slab's free faces can set its gap. The melt's height is fixed by an assumed volume for each oxide, which the added thickness mostly repeats.", "note": "This is one small glass. Its step scatters from glass to glass by 0.6 to 1.2 V, depending on the layer, so only the mean of many is a prediction. A state's shares are as the DFT code divides it among the atoms, and another division would give other shares.", "zero_of_the_shifts": "The blank only adds HfO₂ to HfO₂, which should shift nothing, yet its vacuum step lies 0.26 ± 0.05 V from that of the stack with no layer, for an unknown cause. So the zero of these shifts is unsure by about that much, and those from the blank were mostly more negative than the measured ones. This layer's mean shift is negative from the blank and positive from the stack with no layer, so the calculation doesn't show which way it moves a threshold.", "threshold_shift_of_all_cells_V": {"mean": -0.013, "standard_error": 0.083, "cells": 125, "mean_from_the_stack_with_no_layer": 0.26}, "r2SCAN": {"vacuum_step_hafnia_less_silica_eV": 0.714, "slab_gap_eV": 3.081, "highest_filled_state_shares": {"O": 0.95, "Si": 0.0, "Hf": 0.05, "Ge": 0.0, "Be": 0.0}, "lowest_empty_state_shares": {"O": 0.64, "Si": 0.19, "Hf": 0.02, "Ge": 0.14, "Be": 0.0}, "threshold_shift_V": -2.358, "largest_force_left_eV_per_angstrom": 0.107, "dopants": {"Be": {"effective_coordination_number": 2.96, "oxygen_bond_angstrom": 1.562, "share_of_its_oxygens_on_Si": 0.17, "share_of_its_oxygens_on_Hf": 0.83}, "Ge": {"effective_coordination_number": 4.21, "oxygen_bond_angstrom": 1.773, "share_of_its_oxygens_on_Si": 0.41, "share_of_its_oxygens_on_Hf": 0.45}}, "Si_O_Si_bridges": 42, "oxygens_on_one_Si": 12, "O_O_bonds": 0}, "structure_from_the_learned_potentials": {"cell_angstrom": [10.5, 10.5, 29.0], "elements": "O Si Si O O Si Si O O Si O O Si O O O O O Si O O O O O O O O O Si O O Si O O O Si Si O O O Si O O O Si O O Si O O Si Si Si O Si O O O O Si O O Si Si Si O Si Si O O O O O O Hf O Hf Hf O O O O Hf Hf O Hf O O O O O O Hf Hf O O Hf Hf O O Hf O O Hf Hf O O O O Hf Hf O O Hf O O Hf O O O O O Hf O O Hf O Hf O Hf O O O O Hf O O O Hf O O O O Hf O Ge Be O O O O O Be Ge O Ge O O O Ge Ge O Ge O O O", "tags": "0111010000010110100011110101010100000000111101111010001110010101110110011122112221212211122212112211221222211112112111221212121112222212112211211111111111111111111111", "positions_angstrom": [[0.079, 10.281, 7.846], [7.833, 3.427, 14.882], [10.036, 4.437, 13.239], [1.165, 3.658, 10.04], [1.404, 2.57, 7.642], [5.865, 3.548, 8.922], [5.028, 10.358, 7.21], [2.867, 2.865, 5.532], [10.083, 4.404, 7.865], [9.795, 4.608, 6.254], [2.537, 8.238, 8.614], [6.49, 4.256, 14.88], [1.362, 2.436, 6.02], [8.476, 8.238, 12.29], [4.365, 0.225, 11.122], [9.0, 10.304, 5.686], [7.042, 7.124, 10.316], [5.268, 10.115, 8.789], [1.043, 3.939, 8.442], [8.203, 4.44, 5.903], [8.743, 9.208, 9.644], [5.233, 5.949, 12.003], [3.182, 2.721, 11.549], [0.869, 9.182, 10.245], [4.459, 1.349, 6.906], [7.519, 9.896, 14.104], [0.972, 0.906, 5.63], [4.71, 7.987, 10.359], [0.024, 10.211, 6.208], [2.162, 5.153, 12.048], [4.045, 9.175, 6.677], [3.807, 1.604, 10.499], [6.815, 3.069, 7.686], [0.403, 8.743, 5.687], [2.076, 5.134, 8.047], [9.358, 0.05, 8.898], [3.682, 5.298, 8.269], [0.218, 3.483, 5.493], [10.279, 6.094, 5.804], [7.656, 1.917, 5.567], [5.481, 6.415, 10.435], [8.735, 7.841, 15.121], [8.649, 3.709, 13.484], [1.178, 9.315, 14.675], [0.621, 7.326, 6.427], [4.053, 5.576, 9.792], [2.241, 4.273, 15.575], [5.197, 9.535, 10.325], [6.644, 9.638, 11.026], [2.228, 7.192, 6.216], [7.864, 8.328, 13.845], [4.264, 2.882, 6.378], [7.805, 0.562, 6.432], [8.265, 0.832, 7.977], [8.433, 0.622, 14.553], [5.008, 2.413, 9.683], [6.307, 4.881, 9.615], [6.435, 10.212, 6.427], [4.238, 3.925, 7.635], [0.983, 6.286, 11.808], [4.31, 6.599, 7.515], [0.651, 3.183, 12.617], [3.308, 7.849, 7.225], [1.883, 3.673, 11.492], [1.112, 7.922, 9.264], [10.071, 1.035, 9.999], [7.058, 3.302, 6.115], [7.781, 8.493, 10.817], [1.04, 6.679, 10.272], [5.545, 3.432, 5.498], [0.199, 7.421, 8.011], [7.447, 1.865, 14.814], [7.043, 7.126, 19.079], [9.67, 5.969, 17.57], [4.267, 3.767, 21.981], [0.385, 3.769, 23.455], [3.028, 7.184, 18.061], [8.18, 7.488, 17.081], [5.682, 5.522, 21.498], [3.153, 5.516, 21.693], [2.827, 0.265, 23.504], [0.047, 5.096, 14.579], [6.93, 2.016, 23.081], [0.436, 9.053, 19.354], [8.404, 5.517, 21.693], [6.931, 9.015, 23.082], [7.078, 9.153, 17.461], [9.662, 0.275, 19.832], [2.276, 6.92, 15.642], [8.076, 7.265, 23.505], [5.636, 3.77, 23.453], [5.68, 2.019, 21.496], [0.309, 5.84, 19.394], [1.682, 9.014, 23.083], [9.688, 7.427, 19.856], [8.926, 2.193, 18.292], [1.681, 5.515, 23.084], [4.268, 7.267, 21.982], [6.772, 4.112, 18.107], [10.118, 3.941, 19.832], [1.681, 2.016, 23.081], [0.386, 0.269, 23.455], [9.762, 9.265, 17.694], [9.518, 3.766, 21.981], [9.518, 7.268, 21.982], [0.385, 7.271, 23.457], [0.431, 2.02, 21.498], [1.127, 7.436, 12.88], [1.484, 0.448, 19.075], [5.868, 8.887, 19.301], [5.765, 5.628, 19.339], [3.154, 9.016, 21.693], [0.986, 2.85, 17.495], [8.051, 0.29, 18.219], [8.077, 0.265, 23.504], [4.803, 3.804, 19.705], [0.303, 4.63, 16.499], [1.733, 7.373, 19.615], [2.826, 7.263, 23.506], [3.153, 2.018, 21.692], [2.658, 0.538, 16.394], [8.403, 9.017, 21.693], [2.744, 2.556, 16.49], [2.827, 3.766, 23.507], [1.781, 8.912, 17.641], [9.517, 0.267, 21.98], [4.341, 8.776, 17.814], [0.135, 2.052, 19.326], [4.418, 10.405, 19.868], [4.266, 0.267, 21.98], [5.635, 0.271, 23.454], [0.432, 5.521, 21.499], [8.403, 2.018, 21.691], [5.635, 7.27, 23.457], [0.722, 10.235, 16.284], [0.432, 9.02, 21.497], [7.138, 10.288, 19.79], [4.436, 5.73, 14.817], [6.932, 5.515, 23.083], [5.682, 9.02, 21.498], [4.422, 7.145, 19.802], [1.656, 5.495, 17.899], [8.077, 3.765, 23.506], [3.284, 10.456, 18.282], [6.818, 6.3, 16.44], [4.971, 6.82, 13.477], [2.948, 5.57, 15.308], [3.717, 8.061, 13.48], [2.51, 1.112, 9.62], [10.08, 5.468, 12.012], [9.439, 0.932, 13.282], [6.455, 7.545, 13.882], [8.069, 3.308, 17.627], [2.122, 7.945, 14.217], [8.782, 3.708, 16.214], [5.325, 2.802, 18.288], [4.57, 5.839, 17.595], [3.674, 1.979, 18.218], [6.406, 1.517, 17.82], [5.584, 5.077, 16.182], [0.579, 1.437, 13.372], [1.491, 0.602, 12.156], [1.142, 0.374, 10.454], [1.116, 1.686, 14.969], [9.32, 0.42, 15.89], [4.679, 3.489, 16.627]]}, "structure_after_r2SCAN": {"cell_angstrom": [10.5, 10.5, 29.0], "elements": "O Si Si O O Si Si O O Si O O Si O O O O O Si O O O O O O O O O Si O O Si O O O Si Si O O O Si O O O Si O O Si O O Si Si Si O Si O O O O Si O O Si Si Si O Si Si O O O O O O Hf O Hf Hf O O O O Hf Hf O Hf O O O O O O Hf Hf O O Hf Hf O O Hf O O Hf Hf O O O O Hf Hf O O Hf O O Hf O O O O O Hf O O Hf O Hf O Hf O O O O Hf O O O Hf O O O O Hf O Ge Be O O O O O Be Ge O Ge O O O Ge Ge O Ge O O O", "tags": "0111010000010110100011110101010100000000111101111010001110010101110110011122112221212211122212112211221222211112112111221212121112222212112211211111111111111111111111", "positions_angstrom": [[0.079, 10.281, 7.846], [7.961, 3.283, 14.702], [10.124, 4.348, 13.115], [1.213, 3.615, 10.012], [1.404, 2.57, 7.642], [5.876, 3.515, 8.932], [5.028, 10.358, 7.21], [2.867, 2.865, 5.532], [10.083, 4.404, 7.865], [9.795, 4.608, 6.254], [2.537, 8.238, 8.614], [6.664, 4.173, 14.681], [1.362, 2.436, 6.02], [8.602, 8.142, 12.147], [4.415, 0.17, 11.119], [9.0, 10.304, 5.686], [7.082, 7.093, 10.198], [5.268, 10.115, 8.789], [1.043, 3.939, 8.442], [8.203, 4.44, 5.903], [8.754, 9.184, 9.563], [5.337, 5.872, 11.928], [3.256, 2.676, 11.482], [0.854, 9.145, 10.238], [4.459, 1.349, 6.906], [7.646, 9.76, 13.971], [0.972, 0.906, 5.63], [4.759, 7.938, 10.305], [0.024, 10.211, 6.208], [2.249, 5.102, 11.993], [4.045, 9.175, 6.677], [3.85, 1.53, 10.469], [6.815, 3.069, 7.686], [0.403, 8.743, 5.687], [2.076, 5.134, 8.047], [9.358, 0.05, 8.898], [3.682, 5.298, 8.269], [0.218, 3.483, 5.493], [10.279, 6.094, 5.804], [7.656, 1.917, 5.567], [5.542, 6.367, 10.386], [8.929, 7.7, 14.944], [8.771, 3.558, 13.3], [1.342, 9.262, 14.578], [0.621, 7.326, 6.427], [4.084, 5.545, 9.775], [2.399, 4.135, 15.335], [5.237, 9.486, 10.314], [6.695, 9.575, 10.986], [2.228, 7.192, 6.216], [8.021, 8.202, 13.721], [4.264, 2.882, 6.378], [7.805, 0.562, 6.432], [8.265, 0.832, 7.977], [8.546, 0.49, 14.42], [5.05, 2.344, 9.644], [6.33, 4.849, 9.595], [6.435, 10.212, 6.427], [4.238, 3.925, 7.635], [1.06, 6.222, 11.761], [4.31, 6.599, 7.515], [0.747, 3.1, 12.535], [3.308, 7.849, 7.225], [1.96, 3.623, 11.454], [1.122, 7.893, 9.266], [10.108, 1.016, 9.985], [7.058, 3.302, 6.115], [7.832, 8.436, 10.741], [1.112, 6.625, 10.223], [5.545, 3.432, 5.498], [0.199, 7.421, 8.011], [7.544, 1.731, 14.625], [7.262, 6.99, 18.859], [9.864, 5.811, 17.371], [4.498, 3.641, 21.754], [0.616, 3.644, 23.229], [3.236, 7.059, 17.853], [8.382, 7.344, 16.921], [5.913, 5.396, 21.271], [3.384, 5.391, 21.466], [3.058, 0.14, 23.277], [0.153, 5.017, 14.432], [7.161, 1.89, 22.855], [0.65, 8.908, 19.142], [8.635, 5.392, 21.467], [7.162, 8.89, 22.855], [7.289, 9.032, 17.269], [9.886, 0.132, 19.611], [2.424, 6.783, 15.485], [8.307, 7.14, 23.278], [5.867, 3.644, 23.226], [5.91, 1.894, 21.269], [0.529, 5.707, 19.179], [1.913, 8.889, 22.856], [9.906, 7.302, 19.615], [9.128, 2.082, 18.104], [1.912, 5.39, 22.857], [4.499, 7.142, 21.756], [6.955, 4.013, 17.842], [10.331, 3.822, 19.606], [1.912, 1.89, 22.855], [0.616, 0.144, 23.228], [9.975, 9.109, 17.483], [9.749, 3.641, 21.755], [9.748, 7.143, 21.755], [0.616, 7.146, 23.231], [0.662, 1.895, 21.271], [1.218, 7.392, 12.8], [1.622, 0.337, 18.622], [6.075, 8.768, 19.082], [5.971, 5.508, 19.145], [3.385, 8.89, 21.467], [1.202, 2.729, 17.31], [8.256, 0.171, 18.019], [8.308, 0.14, 23.277], [5.015, 3.679, 19.482], [0.483, 4.473, 16.32], [1.953, 7.244, 19.408], [3.057, 7.138, 23.279], [3.384, 1.893, 21.466], [2.894, 0.436, 16.12], [8.634, 8.892, 21.466], [2.945, 2.439, 16.29], [3.058, 3.64, 23.28], [2.013, 8.771, 17.42], [9.748, 0.142, 21.753], [4.571, 8.636, 17.556], [0.332, 1.934, 19.114], [4.597, 10.258, 19.619], [4.497, 0.142, 21.754], [5.866, 0.145, 23.227], [0.663, 5.396, 21.272], [8.634, 1.892, 21.465], [5.866, 7.144, 23.23], [0.897, 10.187, 16.199], [0.662, 8.894, 21.271], [7.322, 10.195, 19.575], [4.592, 5.622, 14.676], [7.163, 5.39, 22.856], [5.913, 8.894, 21.272], [4.646, 7.03, 19.581], [1.865, 5.352, 17.686], [8.308, 3.64, 23.279], [3.514, 10.318, 17.996], [7.003, 6.212, 16.23], [5.097, 6.752, 13.398], [3.111, 5.44, 15.15], [3.841, 7.988, 13.367], [2.571, 1.032, 9.561], [10.165, 5.386, 11.895], [9.551, 0.792, 13.137], [6.603, 7.448, 13.726], [8.223, 3.135, 17.409], [2.252, 7.874, 14.124], [8.945, 3.525, 16.003], [5.523, 2.686, 18.061], [4.763, 5.707, 17.404], [3.896, 1.836, 18.0], [6.65, 1.438, 17.57], [5.782, 4.966, 16.018], [0.663, 1.346, 13.298], [1.616, 0.567, 12.076], [1.182, 0.332, 10.407], [1.19, 1.631, 14.88], [9.447, 0.307, 15.744], [4.869, 3.372, 16.415]]}, "run_times": ["melt and quench of 2 cells with the learned potential PET-MAD, 64 runs (166 atoms): 2,776 to 7,722 s each on 4 vCPUs (AMD EPYC, Intel Xeon).", "r²SCAN relaxation, 128 runs (166 atoms): 108 to 814 s each on 16 vCPUs (AMD EPYC, Intel Xeon).", "HSE06 single point, 4 runs (166 atoms): 473 to 689 s each on 16 vCPUs (AMD EPYC)."]}